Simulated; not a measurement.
{"formula": "Sr2NiIrIn4", "space_group": "Amm2", "property": "optical response and colour of a metal", "method": {"name": "r²SCAN", "program": "dft", "known_error": "In our tests on 21 metals, its reflectance near 633 nm missed the measured one by 4 percentage points in the median, but by 19 to 28 in copper, TiN and AuAl₂, and in an earlier test by 38 in VN."}, "notes": ["The spectrum is that of independent particles, without local fields or spin–orbit coupling. The free electrons' damping isn't calculated, but taken as 0.1 eV. The transitions between bands are smeared by 0.1 eV, and their lifetimes, which would smooth peaks and dips, are left out.", "A reflectance is a flat surface's at normal incidence, and the colour is that of its mirror reflection in daylight. They and ε are means over polarisations. The film is free-standing and has that mean ε, and the sunlight is AM1.5G. The sphere is far smaller than the wavelength, and a value for a range is a mean over photon energy. The dip is the lowest clear local minimum from 390 to 750 nm, and its place is only rough.", "The lowest plasmon is taken as the first energy at which ε₁ rises through zero with an ε₂ under 2, or under 5 if that zero is sharp. The strongest peak of energy loss can lie far higher. Over 8 eV ε₁ often grazes zero, so the plasmon can be many eV wide, and another zero could have counted. Its energy hasn't been tested against measurement."], "values": {"unscreened_plasma_energy_of_free_electrons_eV": 3.88, "least_unscreened_plasma_energy_over_polarisations_eV": 3.02, "polarisation_of_plasmon_and_onset": "along b", "lowest_plasmon_eV": 11.62, "interband_onset_eV": null, "reflectance_percent": {"450 nm": 46, "550 nm": 47, "633 nm": 53, "650 nm": 55}, "permittivity_at_633_nm": {"ε1": -2.6, "ε2": 14}, "dip_in_reflectance": {"wavelength_nm": 480, "reflectance_percent": 44}, "interband_ε2": {"0.5 eV": 70, "0.75 eV": 38, "1 eV": 26, "1.25 eV": 25, "1.5 eV": 20, "2 eV": 13, "3 eV": 12, "5 eV": 5.5}, "plasmonic_quality_−ε1/ε2_at_633_nm": 0.19, "colour_CIELAB": {"L*": 75, "a*": 5, "b*": 3, "C*": 5}, "sunlight_absorbed_by_an_opaque_piece_percent": 42, "daylight_through_a_10_nm_film_percent": 35, "width_of_hyperbolic_range_eV": 0.0, "absorption_of_a_small_sphere_in_water_um2_per_um3": {"400 to 700 nm": 20, "700 to 1350 nm": 6.3}, "mean_interband_ε2_from_800_to_2500_nm": 33}, "structure": {"cell": {"a": 7.841, "b": 4.391, "c": 11.092}, "sites": [["Sr", "2a", 0, 0, 0], ["Sr", "2b", 0.5, 0, 0.1119], ["Ni", "2a", 0, 0, 0.2741], ["Ir", "2b", 0.5, 0, 0.8347], ["In", "4c", 0.1902, 0, 0.7134], ["In", "4c", 0.2993, 0, 0.3935]], "relaxed_in": "r²SCAN", "starting_structure": "a calculated one from the Open Quantum Materials Database"}, "ground_state": {"method": "r²SCAN", "program": "dft", "energy_above_hull_meV_per_atom": 31, "magnetic_order": "none"}, "notes_on_the_results": {"notes": ["The free electrons' plasma energy is 3.88 eV (4.2 along a, 4.3 along b and 3.0 along c). The plasmon is given for light polarised along b, where the crystal conducts best. With the transitions between bands, the lowest plasmon lies at 11.62 eV, where that polarisation's ε₁ rises through zero and ε₂, with the free electrons' part, is 0.64.", "For light polarised along b, the ε₂ of the transitions between bands is already over 1 at 0.3 eV, the lowest energy that is looked at, so no onset is given. A clear window, in which it stays under 1 just above the plasmon, is looked for only where the plasmon lies under 5 eV.", "At 633 nm, by axis, ε is −3.3 + 9.2i along a, −6.8 + 13i along b and 2.2 + 19i along c. Depending on the polarisation, it reflects 50% along a, 60% along b and 51% along c, a contrast of 10 points.", "The absorption of a small sphere of it in water has no strong, clear peak between 0.5 and 5 eV, but rises to 87 μm² per μm³ by 5 eV. The sphere's plasmon needs ε₁ near −3.5 and a small ε₂.", "From 2.22 eV to 3.09 eV, ε₁ is negative for one polarisation and positive for another, and that is the widest of several such stretches. But to count as hyperbolic it has to be larger in size than ε₂ in both, and no such range is 0.05 eV wide. Within that stretch it comes nearest at 2.37 eV, where ε is 2.2 + 9.3i along a, −2.4 + 10i along b and −1.9 + 14i along c."]}, "run_times": {"this_property": ["r²SCAN single point with independent-particle optics (8 atoms, 320 k-points, 80-point k-mesh for the optics, 129 bands, k·p interpolation between the k-points): 1.8 min on 4 vCPUs (AMD EPYC)."]}}